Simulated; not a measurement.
{"formula": "Tb3Ag3Ga8", "space_group": "Immm", "property": "electric field gradients and quadrupole couplings", "method": {"name": "r²SCAN", "program": "our DFT code", "known_error": "In our tests on 74 crystals, 83 quadrupole couplings of various elements lay typically 10% from the measured ones, and within 25% four times in five, though small ones can be far off."}, "notes": ["The gradients are for atoms at rest. Vzz is the tensor's principal value of largest size. A coupling is the size of eQVzz/h, for the isotope's tabulated quadrupole moment Q (Stone, IAEA, INDC(NDS)-0833, 2021). A site's number counts its element's sites in the structure's order.", "In our tests on five metals of lanthanides with 4f in the core, each relaxed in both codes, our DFT code's and VASP's gradients at atoms other than the lanthanide and Pt differed by up to a quarter, and small ones and their asymmetries by more.", "Any hyperfine field from the 4f moments of Tb is left out.", "The remaining notes are on the crystal's structure and ground state.", "Tb is calculated as trivalent, with its 4f electrons held in the core, so their moment and levels are left out. Its PAW file is pslibrary's, regenerated with an added f projector that was set by agreement with VASP."], "caution": "Some of these results are doubtful; see the notes after them.", "structure": {"cell": {"a": 4.284, "b": 9.491, "c": 12.932}, "sites": [["Tb", "2a", 0, 0, 0], ["Tb", "4i", 0, 0, 0.3012], ["Ag", "2d", 0.5, 0, 0.5], ["Ag", "4h", 0, 0.1974, 0.5], ["Ga", "8l", 0, 0.2806, 0.1432], ["Ga", "8l", 0, 0.369, 0.3407]], "relaxed_in": "r²SCAN", "starting_structure": "a calculated one from the Materials Project"}, "values": {"sites": {"Tb1": {"Vzz_1e21_V_per_m2": null}, "Tb2": {"Vzz_1e21_V_per_m2": null}, "Ag1": {"Vzz_1e21_V_per_m2": -2.99, "asymmetry": 0.73}, "Ag2": {"Vzz_1e21_V_per_m2": -1.68, "asymmetry": 0.04}, "Ga1": {"Vzz_1e21_V_per_m2": -5.22, "asymmetry": 0.96, "Vzz_axis": "at 57° to its shortest bond (to Ga)", "isotope": "69Ga", "quadrupole_coupling_size_MHz": 21.6, "highest_NQR_line_MHz": 12.4}, "Ga2": {"Vzz_1e21_V_per_m2": 2.34, "asymmetry": 0.53, "Vzz_axis": "at 44° to its shortest bond (to Ga)", "isotope": "69Ga", "quadrupole_coupling_size_MHz": 9.69, "highest_NQR_line_MHz": 5.06}}}, "ground_state": {"method": "r²SCAN", "program": "our DFT code", "energy_above_hull_meV_per_atom": 0, "magnetic_order_without_4f_moments": "none"}, "notes_on_the_results": {"notes": ["In 10²¹ V/m², Vzz comes out as +5.71 (asymmetry 0.48) at Tb1 and +6.73 (asymmetry 0.35) at Tb2. That isn't given as a value, since the 4f electrons are frozen as a round shell, which leaves out their own gradient.", "By Löwdin's projections, Ga1's p orbital along the axis of Vzz holds 0.85 electrons, and the two across it 0.75 each on average; Ga2's p orbital along the axis of Vzz holds 0.75 electrons, and the two across it 0.81 each on average. These counts move charge from anions to cations, so they compare only between sites with like neighbours, and to about 0.03 electron. In our tests an imbalance of under 0.2 electron followed the gradient poorly.", "At Ag1 and Ag2, a coarser mesh of k-points may change the gradient by up to a quarter, or by 0.04 × 10²¹ V/m² where it is small.", "Where the asymmetry is near 1, Vzz's sign and axis say little."]}, "run_times": {"this_property": ["Our DFT code, r²SCAN single point with electric field gradients, 2 runs (14 atoms): 15 s (400 k-points) and 21 s (675 k-points) on 16 vCPUs (AMD EPYC).", "Our DFT code, r²SCAN single point (14 atoms, 400 k-points): 22 s on 16 vCPUs (AMD EPYC).", "Together these used 15 vCPU-minutes."]}}